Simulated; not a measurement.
{"material": "amorphous SiO₂/largely crystalline HfO₂ with an oxide layer of 75% Ca and 25% Na", "family": "dipole layers between amorphous silica and largely crystalline hafnia", "design": {"dopant": "Ca", "codopant": "Na", "share": 25}, "added_cations_1e14_per_cm2": {"Ca": 5.44, "Na": 1.81}, "method": "Learned potentials made this structure. NEP89 quenched the two films, and PET-MAD relaxed them, and then, with every mass set to 25 u, melted the middle of the stack at 5000 K, held it at 3200 K for 4.5 ps, cooled it to 1400 K in 9 ps and then to 100 K, and relaxed it. r²SCAN at 500 eV (PAW, Γ point, dipole correction) then relaxed it for up to 12 steps, towards 0.12 eV/Å. Atoms tagged 0 stayed where the potentials put them, and those tagged 2 moved as one body. The undoped stacks' and crystalline oxides' values were calculated beforehand in the DFT code, with the same PAW files. A threshold shift is the vacuum step of a blank, which is the same stack with a layer of HfO₂, less this stack's.", "check_against_measurements": "This method missed its check: for six elements, differences between mean shifts were 0.32 V off, where 0.25 was allowed and predicting no change gives 0.44. That supports a large change's direction, and not its size. The other quantities are unchecked. No measured shift was compared for Ca. No measured shift was compared for Na.", "limits": "There is no silicon channel, gate metal or fixed charge, and the layer was put at the interface by hand. The potentials have no explicit long-range electrostatics. PET-MAD's energies favour large dipoles more than r²SCAN's do, so it probably exaggerates differences between layers. The slab's free faces can set its gap. The melt's height is fixed by an assumed volume for each oxide, which the added thickness mostly repeats.", "note": "This is one small glass. Its step scatters from glass to glass by 0.6 to 1.2 V, depending on the layer, so only the mean of many is a prediction. A state's shares are as the DFT code divides it among the atoms, and another division would give other shares.", "zero_of_the_shifts": "The blank only adds HfO₂ to HfO₂, which should shift nothing, yet its vacuum step lies 0.26 ± 0.05 V from that of the stack with no layer, for an unknown cause. So the zero of these shifts is unsure by about that much, and those from the blank were mostly more negative than the measured ones.", "threshold_shift_of_all_cells_V": {"mean": -1.138, "standard_error": 0.086, "cells": 128, "mean_from_the_stack_with_no_layer": -0.874}, "r2SCAN": {"vacuum_step_hafnia_less_silica_eV": 0.049, "slab_gap_eV": 4.125, "highest_filled_state_shares": {"O": 0.95, "Si": 0.0, "Hf": 0.04, "Ca": 0.0, "Na": 0.0}, "lowest_empty_state_shares": {"O": 0.67, "Si": 0.19, "Hf": 0.01, "Ca": 0.05, "Na": 0.08}, "threshold_shift_V": -1.339, "largest_force_left_eV_per_angstrom": 0.782, "dopants": {"Ca": {"effective_coordination_number": 4.68, "oxygen_bond_angstrom": 2.307, "share_of_its_oxygens_on_Si": 0.67, "share_of_its_oxygens_on_Hf": 0.43}, "Na": {"effective_coordination_number": 3.4, "oxygen_bond_angstrom": 2.397, "share_of_its_oxygens_on_Si": 0.71, "share_of_its_oxygens_on_Hf": 0.29}}, "Si_O_Si_bridges": 42, "oxygens_on_one_Si": 12, "O_O_bonds": 0}, "structure_from_the_learned_potentials": {"cell_angstrom": [10.5, 10.5, 29.0], "elements": "O Si O Si O O O Si Si Si Si O O O O O O O Si O O O O O O O O Si Si O O O Si Si Si Si O O O O O Si O Si Si O O Si O O O Si Si Si O O Si O O O O O O O O O O Si Si O O Si O O O Hf Hf O O O O Hf Hf O O Hf O O O Hf Hf O Hf O O O O O O Hf Hf Hf O Hf Hf O O O O O O O O O Hf Hf Hf O O O O Hf Hf O O O Hf O O Hf O Hf Hf O Hf O O O O Hf O O O O Ca O Ca O O Ca Na O Ca O O Na O Ca Ca", "tags": "000111001000100001110011001000101100001100001110000111111100111110111110122111221122221221111121112222111211111111122221222222111121212122122222111111111111111", "positions_angstrom": [[5.39, 8.342, 6.097], [2.246, 3.444, 6.181], [2.34, 6.485, 8.165], [2.374, 8.054, 12.082], [9.243, 5.202, 11.302], [5.712, 0.014, 12.371], [1.194, 2.421, 5.463], [0.856, 8.887, 6.679], [4.999, 4.511, 10.311], [4.861, 2.137, 6.795], [2.404, 6.354, 6.536], [0.125, 1.775, 7.788], [9.781, 8.894, 10.61], [1.341, 10.381, 6.242], [5.27, 7.155, 8.412], [6.27, 3.005, 6.807], [5.158, 4.375, 8.656], [4.462, 3.005, 10.813], [2.23, 1.102, 11.197], [2.599, 6.646, 12.799], [3.773, 2.955, 5.888], [7.704, 4.504, 8.691], [9.648, 10.489, 13.018], [3.256, 4.21, 13.383], [3.962, 6.274, 6.167], [1.108, 8.76, 8.277], [2.392, 7.974, 10.458], [6.443, 4.4, 7.66], [5.823, 9.786, 6.71], [7.312, 9.922, 6.122], [7.852, 10.289, 10.832], [1.628, 7.661, 5.941], [2.775, 5.181, 12.161], [6.8, 0.808, 11.438], [0.986, 2.712, 8.768], [5.941, 8.342, 9.268], [6.418, 5.698, 6.668], [5.719, 9.681, 8.339], [2.53, 1.47, 12.711], [0.965, 8.604, 12.668], [4.353, 1.982, 8.346], [0.433, 1.247, 6.285], [5.031, 0.62, 6.237], [8.786, 10.09, 6.674], [10.474, 9.711, 11.925], [5.364, 8.461, 10.732], [3.59, 9.012, 12.609], [1.553, 7.498, 9.178], [9.752, 8.802, 6.411], [9.444, 0.815, 5.822], [1.853, 4.984, 5.846], [3.407, 4.491, 15.082], [0.141, 5.112, 10.552], [5.205, 8.934, 12.292], [3.64, 0.551, 10.497], [3.999, 5.917, 15.261], [5.766, 2.585, 16.119], [6.17, 1.354, 10.041], [0.121, 3.906, 9.415], [8.699, 10.322, 8.29], [7.596, 8.142, 9.329], [3.76, 5.395, 10.882], [6.019, 7.957, 13.225], [0.334, 6.517, 9.687], [1.766, 2.172, 10.055], [2.088, 3.343, 7.78], [1.342, 4.748, 11.564], [8.565, 9.444, 9.688], [4.597, 1.678, 9.864], [6.318, 4.878, 11.132], [7.365, 2.047, 12.238], [5.295, 6.881, 6.81], [6.17, 9.291, 17.843], [7.82, 0.586, 23.533], [7.492, 9.336, 21.72], [4.981, 5.954, 19.311], [8.301, 4.774, 16.03], [7.642, 6.002, 14.687], [10.261, 0.591, 23.482], [4.964, 9.342, 21.523], [0.928, 7.615, 19.93], [1.928, 4.189, 18.031], [1.13, 4.086, 22.008], [2.57, 4.085, 23.535], [5.011, 7.591, 23.482], [8.966, 5.836, 23.108], [8.685, 1.877, 17.585], [7.82, 4.086, 23.537], [2.243, 2.336, 21.72], [9.885, 2.292, 19.268], [7.505, 7.665, 18.278], [9.316, 3.387, 15.052], [7.488, 0.463, 18.228], [8.815, 0.532, 19.753], [2.57, 0.585, 23.534], [5.77, 1.772, 17.547], [3.694, 7.616, 19.763], [0.835, 2.409, 17.811], [7.492, 2.338, 21.721], [3.715, 5.836, 23.109], [3.716, 9.335, 23.108], [6.38, 4.088, 22.01], [5.968, 6.48, 17.638], [9.918, 5.756, 19.369], [10.042, 9.336, 19.42], [2.242, 9.336, 21.72], [3.446, 3.024, 18.406], [6.227, 7.608, 19.904], [3.315, 5.71, 18.221], [8.948, 4.041, 19.386], [0.978, 4.169, 19.851], [5.764, 4.108, 19.808], [3.365, 9.114, 17.762], [0.89, 9.183, 17.907], [4.901, 2.264, 19.399], [1.129, 0.586, 22.009], [8.966, 2.337, 23.11], [10.261, 4.092, 23.479], [10.215, 2.343, 21.524], [8.905, 7.55, 19.725], [7.821, 7.586, 23.534], [1.13, 7.586, 22.006], [8.966, 9.336, 23.109], [2.57, 7.585, 23.532], [10.214, 9.345, 21.523], [10.214, 5.845, 21.523], [4.748, 9.333, 19.315], [6.613, 3.916, 16.384], [0.855, 0.55, 19.765], [2.189, 7.512, 18.389], [2.242, 5.835, 21.72], [2.104, 0.341, 17.975], [6.38, 7.586, 22.008], [6.168, 0.581, 19.852], [6.379, 0.586, 22.008], [3.653, 0.566, 19.362], [7.493, 5.835, 21.722], [10.261, 7.591, 23.479], [8.669, 6.088, 17.573], [3.715, 2.335, 23.11], [4.965, 2.342, 21.526], [5.01, 4.09, 23.481], [5.011, 0.588, 23.48], [4.964, 5.845, 21.525], [4.604, 2.155, 13.309], [0.808, 5.967, 17.877], [8.033, 3.488, 10.533], [1.038, 0.046, 11.041], [8.668, 9.324, 17.815], [0.784, 2.387, 15.544], [2.194, 10.098, 14.282], [6.264, 1.602, 14.95], [8.348, 1.528, 14.205], [4.349, 3.156, 15.425], [2.113, 0.739, 16.083], [8.819, 6.341, 8.367], [2.031, 4.187, 15.876], [5.719, 7.073, 15.431], [7.517, 6.269, 12.507]]}, "structure_after_r2SCAN": {"cell_angstrom": [10.5, 10.5, 29.0], "elements": "O Si O Si O O O Si Si Si Si O O O O O O O Si O O O O O O O O Si Si O O O Si Si Si Si O O O O O Si O Si Si O O Si O O O Si Si Si O O Si O O O O O O O O O O Si Si O O Si O O O Hf Hf O O O O Hf Hf O O Hf O O O Hf Hf O Hf O O O O O O Hf Hf Hf O Hf Hf O O O O O O O O O Hf Hf Hf O O O O Hf Hf O O O Hf O O Hf O Hf Hf O Hf O O O O Hf O O O O Ca O Ca O O Ca Na O Ca O O Na O Ca Ca", "tags": "000111001000100001110011001000101100001100001110000111111100111110111110122111221122221221111121112222111211111111122221222222111121212122122222111111111111111", "positions_angstrom": [[5.39, 8.342, 6.097], [2.246, 3.444, 6.181], [2.34, 6.485, 8.165], [2.42, 8.069, 12.079], [9.284, 5.231, 11.292], [5.689, 0.032, 12.3], [1.194, 2.421, 5.463], [0.856, 8.887, 6.679], [4.994, 4.589, 10.282], [4.861, 2.137, 6.795], [2.404, 6.354, 6.536], [0.125, 1.775, 7.788], [9.716, 8.957, 10.648], [1.341, 10.381, 6.242], [5.27, 7.155, 8.412], [6.27, 3.005, 6.807], [5.158, 4.375, 8.656], [4.21, 3.2, 10.674], [2.169, 1.123, 11.26], [2.727, 6.68, 12.809], [3.773, 2.955, 5.888], [7.704, 4.504, 8.691], [9.826, 10.39, 13.134], [3.509, 4.2, 13.071], [3.962, 6.274, 6.167], [1.108, 8.76, 8.277], [2.392, 7.971, 10.453], [6.443, 4.4, 7.66], [5.823, 9.786, 6.71], [7.312, 9.922, 6.122], [7.6, 10.212, 10.695], [1.628, 7.661, 5.941], [2.911, 5.268, 12.033], [6.818, 0.868, 11.458], [0.986, 2.712, 8.768], [5.941, 8.342, 9.268], [6.418, 5.698, 6.668], [5.719, 9.681, 8.339], [2.227, 1.527, 12.787], [0.949, 8.466, 12.637], [4.353, 1.982, 8.346], [0.433, 1.247, 6.285], [5.031, 0.62, 6.237], [8.786, 10.09, 6.674], [10.534, 9.659, 11.936], [5.306, 8.421, 10.698], [3.595, 9.097, 12.581], [1.553, 7.498, 9.178], [9.752, 8.802, 6.411], [9.444, 0.815, 5.822], [1.853, 4.984, 5.846], [3.931, 4.311, 14.662], [0.169, 5.141, 10.525], [5.207, 8.963, 12.229], [3.631, 0.684, 10.61], [4.575, 5.703, 14.996], [6.235, 2.264, 15.57], [6.13, 1.624, 10.186], [0.121, 3.906, 9.415], [8.699, 10.322, 8.29], [7.595, 8.104, 9.28], [3.866, 5.652, 10.77], [6.039, 8.013, 13.16], [0.3, 6.547, 9.634], [1.658, 2.112, 10.068], [2.088, 3.343, 7.78], [1.463, 4.856, 11.44], [8.514, 9.436, 9.679], [4.539, 1.828, 9.918], [6.344, 4.857, 11.092], [7.756, 1.901, 12.154], [5.295, 6.881, 6.81], [6.822, 8.943, 17.182], [8.474, 0.273, 22.967], [8.146, 9.023, 21.154], [5.66, 5.62, 18.788], [8.724, 4.776, 15.444], [7.995, 6.237, 14.431], [10.915, 0.278, 22.916], [5.617, 9.029, 20.958], [1.604, 7.395, 19.354], [2.559, 3.822, 17.514], [1.783, 3.773, 21.442], [3.223, 3.771, 22.969], [5.664, 7.277, 22.916], [9.62, 5.523, 22.542], [9.3, 1.352, 16.556], [8.474, 3.773, 22.971], [2.896, 2.023, 21.155], [10.564, 2.011, 18.754], [8.183, 7.337, 17.72], [9.946, 3.605, 14.499], [8.14, 0.152, 17.524], [9.465, 0.297, 19.039], [3.224, 0.272, 22.969], [6.474, 1.713, 17.11], [4.36, 7.302, 19.196], [1.409, 2.034, 17.239], [8.146, 2.024, 21.155], [4.368, 5.522, 22.544], [4.369, 9.021, 22.542], [7.033, 3.774, 21.444], [6.67, 6.061, 17.116], [10.536, 5.407, 18.819], [10.705, 9.028, 18.842], [2.896, 9.023, 21.154], [3.926, 2.459, 17.903], [6.888, 7.321, 19.325], [3.956, 5.285, 17.818], [9.529, 3.679, 18.752], [1.523, 3.773, 19.293], [6.372, 3.771, 19.25], [4.072, 8.734, 17.13], [1.564, 8.957, 17.306], [5.518, 1.922, 18.887], [1.783, 0.273, 21.443], [9.62, 2.023, 22.544], [10.915, 3.778, 22.913], [10.869, 2.03, 20.958], [9.573, 7.239, 19.178], [8.474, 7.273, 22.968], [1.784, 7.273, 21.441], [9.619, 9.023, 22.543], [3.224, 7.271, 22.967], [10.868, 9.032, 20.957], [10.867, 5.532, 20.957], [5.433, 8.991, 18.735], [7.352, 3.367, 15.269], [1.514, 0.249, 19.233], [2.879, 7.184, 17.851], [2.896, 5.521, 21.154], [2.744, 0.177, 17.499], [7.033, 7.273, 21.443], [6.812, 0.25, 19.245], [7.033, 0.272, 21.442], [4.3, 0.16, 18.834], [8.146, 5.522, 21.156], [10.915, 7.278, 22.913], [9.351, 5.782, 17.075], [4.369, 2.022, 22.544], [5.618, 2.029, 20.96], [5.664, 3.777, 22.915], [5.665, 0.274, 22.915], [5.617, 5.531, 20.959], [4.205, 0.9, 13.978], [1.47, 5.652, 17.41], [8.067, 3.5, 10.564], [1.125, -0.067, 11.054], [9.341, 8.971, 17.248], [1.198, 2.282, 14.832], [0.962, 9.253, 14.932], [6.436, 0.946, 14.694], [8.645, 1.598, 14.201], [4.838, 2.935, 14.998], [2.697, 0.43, 15.529], [8.826, 6.315, 8.294], [2.574, 3.916, 15.48], [5.905, 7.326, 15.335], [7.505, 6.378, 12.325]]}, "run_times": ["melt and quench of 2 cells with the learned potential PET-MAD, 64 runs (159 atoms): 2,047 to 5,089 s each on 4 vCPUs (AMD EPYC, Intel Xeon).", "r²SCAN relaxation, 128 runs (159 atoms): 94 to 1,174 s each on 16 vCPUs (AMD EPYC, Intel Xeon).", "HSE06 single point, 4 runs (159 atoms): 416 to 817 s each on 16 vCPUs (AMD EPYC, Intel Xeon)."]}